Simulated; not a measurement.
{"formula": "KTi(SO4)2·H2O", "space_group": "P2_1/m", "property": "electric field gradients and quadrupole couplings", "method": {"name": "r²SCAN+U (U = 1.4 eV on Ti)", "program": "dft", "known_error": "In our tests on 74 crystals, none a known magnet or with a U, 83 quadrupole couplings lay typically 10% from the measured ones, but small ones can be far off, and in four salts with nearly degenerate d orbitals Fe's Mössbauer splittings were mostly 1.6 to 3 times too large."}, "notes": ["The gradients are for atoms at rest. Vzz is the tensor's principal value of largest size. A coupling is the size of eQVzz/h, for the isotope's tabulated quadrupole moment Q (Stone, IAEA, INDC(NDS)-0833, 2021). A site's number counts its element's sites in the structure's order.", "The gradients are those of the magnetic state, whose order, uneven filling of the orbitals or slight distortion can give a site a gradient or an asymmetry that the structure's symmetry forbids. Where it makes a site's atoms differ, the largest is given. An NQR line leaves out the hyperfine field of that order, which would split it.", "Our tests had no ²H. Where water or a CH₃, NH₃ or NH₄ group turns, a measured coupling is an average, and can be far smaller.", "The remaining notes are on the crystal's structure and ground state.", "r²SCAN+U can choose the wrong magnetic order, or give one to a crystal that really has none.", "A U can give moments to a compound with one d electron that really has none, as it does the metal SrVO₃, and VO₂, whose ions really pair."], "caution": "The crystal's structure or ground state is in some doubt; see the notes after the results.", "values": {"sites": {"K": {"Vzz_1e21_V_per_m2": -1.36, "asymmetry": 0.1, "isotope": "39K", "quadrupole_coupling_size_MHz": 1.98, "highest_NQR_line_MHz": 0.991}, "Ti": {"Vzz_1e21_V_per_m2": 7.53, "asymmetry": 0.8, "Vzz_axis": "along b", "isotope": "49Ti", "quadrupole_coupling_size_MHz": 45.0, "highest_NQR_line_MHz": 8.98}, "H1": {"Vzz_1e21_V_per_m2": 3.27, "asymmetry": 0.16, "isotope": "2H", "quadrupole_coupling_size_MHz": 0.226, "highest_NQR_line_MHz": 0.178}, "H2": {"Vzz_1e21_V_per_m2": 4.0, "asymmetry": 0.13, "isotope": "2H", "quadrupole_coupling_size_MHz": 0.276, "highest_NQR_line_MHz": 0.216}, "S1": {"Vzz_1e21_V_per_m2": -3.72, "asymmetry": 0.48, "isotope": "33S", "quadrupole_coupling_size_MHz": 6.24, "highest_NQR_line_MHz": 3.24}, "S2": {"Vzz_1e21_V_per_m2": -2.83, "asymmetry": 0.09, "isotope": "33S", "quadrupole_coupling_size_MHz": 4.75, "highest_NQR_line_MHz": 2.38}, "O1": {"Vzz_1e21_V_per_m2": 13.2, "asymmetry": 0.12, "isotope": "17O", "quadrupole_coupling_size_MHz": 8.19, "highest_NQR_line_MHz": 2.45}, "O2": {"Vzz_1e21_V_per_m2": 14.0, "asymmetry": 0.05, "isotope": "17O", "quadrupole_coupling_size_MHz": 8.7, "highest_NQR_line_MHz": 2.61}, "O3": {"Vzz_1e21_V_per_m2": -15.2, "asymmetry": 0.65, "isotope": "17O", "quadrupole_coupling_size_MHz": 9.44, "highest_NQR_line_MHz": 2.65}, "O4": {"Vzz_1e21_V_per_m2": 12.6, "asymmetry": 0.01, "isotope": "17O", "quadrupole_coupling_size_MHz": 7.83, "highest_NQR_line_MHz": 2.35}, "O5": {"Vzz_1e21_V_per_m2": 13.3, "asymmetry": 0.02, "isotope": "17O", "quadrupole_coupling_size_MHz": 8.21, "highest_NQR_line_MHz": 2.46}, "O6": {"Vzz_1e21_V_per_m2": 14.1, "asymmetry": 0.04, "isotope": "17O", "quadrupole_coupling_size_MHz": 8.74, "highest_NQR_line_MHz": 2.62}, "O7": {"Vzz_1e21_V_per_m2": 14.0, "asymmetry": 0.09, "isotope": "17O", "quadrupole_coupling_size_MHz": 8.69, "highest_NQR_line_MHz": 2.6}}}, "structure": {"cell": {"a": 7.642, "b": 5.292, "c": 9.101, "beta": 101.56}, "sites": [["K", "2e", 0.0722, 0.25, 0.2183], ["Ti", "2e", 0.586, 0.25, 0.2342], ["H", "2e", 0.4775, 0.25, 0.5027], ["H", "2e", 0.6931, 0.25, 0.5363], ["S", "2e", 0.165, 0.25, 0.644], ["S", "2e", 0.6653, 0.25, 0.8854], ["O", "2e", 0.2496, 0.25, 0.514], ["O", "2e", 0.5625, 0.25, 0.0064], ["O", "2e", 0.5854, 0.25, 0.4593], ["O", "2e", 0.8567, 0.25, 0.9383], ["O", "2e", 0.9715, 0.25, 0.6079], ["O", "4f", 0.2267, 0.023, 0.7416], ["O", "4f", 0.3887, 0.523, 0.2116]], "relaxed_in": "r²SCAN+U (U = 1.4 eV on Ti)", "starting_structure": "a measured one from the Crystallography Open Database"}, "ground_state": {"method": "r²SCAN+U", "program": "dft", "energy_above_hull_meV_per_atom": 4, "magnetic_order": "ferromagnetic", "kind_of_order_is_decided_in_this_method": false}, "notes_on_the_results": {"notes": ["The remaining notes are on the crystal's structure and ground state.", "The magnetic order is undecided, since the lowest states are too close to rank with confidence.", "The gap depends on the order: in r²SCAN+U and on the same k-points, another state, with opposed spins and no net moment, has a gap that is 0.18 eV wider.", "The electrons with a U may settle in several states, and this is the lowest that a search found in this cell."]}, "run_times": {"this_property": ["r²SCAN+U single point with electric field gradients (30 atoms, 120 k-points, spin-polarised): 51 s on 16 vCPUs (AMD EPYC)."]}}